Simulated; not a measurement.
{"formula": "Zr2Ir2Ge", "space_group": "C2/c", "property": "Bader charges", "method": {"name": "r²SCAN, with Bader's analysis of the density", "program": "our DFT code", "known_error": "In our tests on over 100 crystals, our DFT code's and VASP's mean charges of an element differed by 0.01 e in the median, and by about 0.3 e at most, in perchlorates, where our DFT code's match a calculation with all the electrons."}, "notes": ["A Bader charge is not an oxidation state: in a salt it's usually smaller, and in an alloy it also counts how the atoms share the space.", "Our own script averages the atoms' charges, and gives any maximum of the density on a bond between two like atoms of a non-metal or metalloid to those atoms.", "Electrons between the atoms, as in an electride, count as an atom's unless the density has a maximum there.", "The values leave out spin–orbit coupling."], "structure": {"cell": {"a": 9.509, "b": 5.604, "c": 6.917, "beta": 107.27}, "sites": [["Zr", "8f", 0.1586, 0.1186, 0.1552], ["Ir", "8f", 0.1269, 0.3855, 0.48], ["Ge", "4e", 0, 0.7208, 0.25]], "relaxed_in": "r²SCAN", "starting_structure": "a calculated one from the Alexandria database"}, "values": {"mean_charges_e": {"Zr": 1.69, "Ir": -1.48, "Ge": -0.44}, "mean_basin_volumes_Å3": {"Zr": 13.5, "Ir": 21.9, "Ge": 17.1}}, "ground_state": {"method": "r²SCAN", "program": "our DFT code", "energy_above_hull_meV_per_atom": 80, "magnetic_order": "none"}, "run_times": {"this_property": ["Our DFT code, r²SCAN single point with Bader charges (10 atoms, 567 k-points): 20 s on 16 vCPUs (Intel Xeon)."]}}